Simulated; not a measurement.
{"formula": "LiYF4", "space_group": "I4_1/a", "property": "the gap in a hybrid made for molecules, with unscreened exchange at long range", "method": {"name": "a long-range corrected hybrid, starting from the crystal as relaxed in r²SCAN", "program": "dft", "settings": {"hybrid": "CAM-B3LYP"}, "run_in": "CAM-B3LYP", "as_run": ["The DFT code calculated the crystal as relaxed in r²SCAN, with no atom moved, in CAM-B3LYP, which has 19% exact exchange at short range and 65% at long range, with parameters fitted to molecules."], "in_general": "CAM-B3LYP (Yanai et al., 2004) and LC-ωPBE (Vydrov and Scuseria, 2006) lack a crystal's screening. Spin–orbit coupling and zero-point motion are left out. Allowing for those, in our tests CAM-B3LYP's gaps were 1 to 3 eV too wide in semiconductors and main-group oxides, and LC-ωPBE's 4 to 5, reaching 5 and 7 with partly filled d shells. CAM-B3LYP was within about 1 eV in alkali halides and alkaline-earth fluorides. The DFT code gives the levels and the moments. Our own scripts find the band edges, taking levels between the k-mesh's points from a like hybrid of shorter range."}, "notes": ["The DFT code calculated the crystal as relaxed in r²SCAN, with no atom moved, in CAM-B3LYP, which has 19% exact exchange at short range and 65% at long range, with parameters fitted to molecules."], "structure": {"origin_choice": 2, "cell": {"a": 5.158, "c": 10.728}, "sites": [["Li", "4a", 0, 0.25, 0.125], ["Y", "4b", 0, 0.25, 0.625], ["F", "16f", 0.1636, 0.0306, 0.7941]], "relaxed_in": "r²SCAN", "starting_structure": "a measured one from the Crystallography Open Database"}, "values": {"band_gap_by_CAM-B3LYP_in_eV": 13.56}, "notes_on_the_results": {"notes": ["Band gap (CAM-B3LYP): 13.56 eV, direct, at Γ. r²SCAN's own gap is 8.92 eV, from the zone-boundary point k = (0, 0, 1) to Γ, and its least direct gap is 8.96 eV. Here k is in the reciprocal axes of the conventional cell."]}, "run_times": {"this_calculation": ["CAM-B3LYP single point (12 atoms, 32 k-points): 14 s on 16 vCPUs (AMD EPYC).", "The DFT code, double-range-separated hybrid single point with band energies (12 atoms, 32 k-points, bands at 5 k-points): 18 s on 16 vCPUs (AMD EPYC).", "Together these used 8.5 vCPU-minutes."]}}